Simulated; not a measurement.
{"material": "a (100) superlattice of rutile TiO₂ and GeO₂, with 1 and 1 planes of cations in turn, stress-free", "wanted": "its permittivity, soft modes and gap, as a capacitor's dielectric", "series": ["a (100) superlattice of rutile TiO₂ and another oxide, with 1 and 1 planes of cations in turn, stress-free: that oxide changes", "a (hkl) superlattice of rutile TiO₂ and GeO₂, with 1 and 1 planes of cations in turn, stress-free: the layers' plane changes", "a (100) superlattice of rutile TiO₂ and GeO₂, stress-free: the number of planes of each changes"], "method": "Plane-wave PAW DFT in VASP 6.6.1 (a patched build, r10), at 0 K and without spin, in a neutral periodic cell, Ti₂Ge₂O₈. It has a cutoff of 600 eV, mostly the GW potentials, a correction for Pulay stress, and 24 k-points, moved a quarter of a step off Γ. The learned potential PET-MAD searched for distortions from 34 shaken starts, and PBEsol relaxed its lowest minimum. Each functional relaxed the atoms and the lattice itself, and went on downhill wherever a vibration at Γ was unstable, alone or with a strain, whose stiffness was taken from the learned potential. So only distortions with this cell's period were tried. Force constants are by central differences: along all 33 directions in PBEsol, and along the soft and polar ones (6 in r²SCAN+rVV10 and 6 in the LDA) in the others, with PBEsol's between the rest. Optical permittivities and Born charges are by perturbation theory, which VASP doesn't have for meta-GGAs. So each permittivity that is labelled r²SCAN+rVV10 has that functional's structure and forces, but PBEsol's optical part and Born charges on that structure. For fields of 1 MV/cm, the atoms are relaxed at fixed strain under the field's forces on their zero-field Born charges, with the symmetry that the field leaves. Gaps are on a finer mesh through Γ. A hybrid's is for the r²SCAN+rVV10 structure, as PBEsol's gap there plus the hybrid's change from it on a coarse mesh. The dielectric-dependent hybrid is PBE0 with its share of exact exchange set to 1 over PBEsol's mean optical permittivity there. In r²SCAN+rVV10 the force on an atom of Ge has a numerical ripple as it crosses the real-space grid. That was measured by sliding the whole crystal rigidly, at one k-point, and taken off the force constants, though some of it remains in the structure and in the values in a field. ", "definitions": "Permittivities are relative and at fixed strain, for one domain with classical ions at 0 K, and have no part from moving walls, hopping defects or carriers. a, b and c are the conventional axes of the ideal rutile structure, as this cell deforms them. Where it shears them, values along a, b and c are along the three perpendicular directions that lie nearest to them. A mean is a third of the trace. A numerical range is for every force constant being 0.1 eV/Å² stiffer or softer, and a permittivity is given as over a value where a direction that carries a dipole is too flat to resolve. The permittivity between two fields is the change in electric displacement over the change in field, each applied to the relaxed cell. An axis's soft mode is the lowest transverse vibration that gives at least a tenth of the ions' permittivity along it, or else the one that gives most. Where several give about a tenth, a slight change in the forces can change which that is. A negative frequency is an imaginary one. A polar distortion is one that allows a polarisation which the ions on their ideal sites wouldn't, and may be only a dopant's off-centring. Shifts are from the nearest ideal sites, less the anions' mean shift. Their polarisation has no part from the electrons, and includes that of the atoms that move around a dopant or vacancy, which isn't ferroelectricity. Space groups hold within 0.012 Å, and coordinations are Hoppe's effective ones. A cell's framework is the bonds of the cations on Ti's sites, up to 1.3 times each one's mean length. The cell counts as its phase while it keeps most of the ideal framework's bonds, gains few others, and keeps roughly its shape, so it may be tilted, distorted, or rebuilt around a dopant.", "known_errors": ["Against measurements, where the first method is judged by marks that were set beforehand. In these checks alone, a cell with any polar distortion counts as having a 1/ε of 0, since none of the measured crystals is ferroelectric.", "1/ε of rutile, anatase, SnO₂ and GeO₂ at room temperature, in r²SCAN+rVV10, PBEsol and the LDA: 7 values are off by a mean 27%, 31% and 21%, or with signs −23%, −31% and −19% (mark 20%). That misses.", "1/ε of rutile, titanates and BaZrO₃ under 50 K, in r²SCAN+rVV10, PBEsol and the LDA: 6 values are off by a mean 32%, 49% and 31%, or with signs −27%, −49% and −2.7% (mark 20%). That misses.", "1/ε between undoped oxides or their axes, in r²SCAN+rVV10, PBEsol and the LDA: 20 changes are off by 23%, 24% and 26% of their mean size (mark 50%); the sign is right in 20, 20 and 20 of 20 (mark 80%). That passes. Scored again afterwards, with each polar cell's own permittivity: 20 changes are off by 24%, 26% and 26% of their mean size; the sign is right in 20, 19 and 20 of 20.", "SrTiO₃'s permittivity between ±1 MV/cm at room temperature, from a fit that is probably extrapolated, and which of two directions in rutile a field lowers more, in r²SCAN+rVV10, PBEsol and the LDA: 1 value is off by 39%, 54% and 17%, or with signs 39%, 54% and 17% (mark 30%); the sign is right in 1, 1 and 1 of 1 (mark 100%). That misses.", "Undoped oxides' soft modes at room temperature, in r²SCAN+rVV10, PBEsol and the LDA: 11 values are off by a mean 17%, 27% and 15%, or with signs −14%, −27% and −9% (mark 15%). That misses.", "Undoped oxides' lattice constants at room temperature, in r²SCAN+rVV10, PBEsol and the LDA: 12 values are off by a mean 0.2%, 0.3% and 1.2%, or with signs −0.2%, −0.3% and −1.2% (mark 0.5%). That passes.", "Undoped oxides' optical permittivity, which for the first method is PBEsol's on its structure, in r²SCAN+rVV10, PBEsol and the LDA: 7 values are off by a mean 15%, 16% and 15%, or with signs 15%, 16% and 15% (mark 10%). That misses.", "Undoped oxides' gaps, mostly optical ones, in HSE06, the dielectric-dependent hybrid, r²SCAN+rVV10, PBEsol and the LDA: 18 values are off by a mean 8%, 6%, 29%, 42% and 40%, or with signs −2.6%, 3.0%, −29%, −42% and −40% (mark 10%); 11 changes are off by 38%, 20%, 38%, 48% and 43% of their mean size (mark 50%); the sign is right in 10, 11, 10, 9 and 10 of 11 (mark 80%). That passes.", "No superlattice has a check against measurements.", "Undoped rutile TiO₂ is much too soft here. Its permittivity in r²SCAN+rVV10 is about 270 along a and 440 along c, against a measured 90 and 167 at room temperature, and 115 and 251 at 4 K (Samara and Peercy). So it probably turns polar too readily with strain or dopants. In PBEsol even the stress-free crystal distorts, by its vibration at (½, ½, ¼), which the real one doesn't.", "A ferroelectric cell's permittivity is that of one frozen domain. So a dopant or strain that makes it more polar can lower it here, and yet raise it at room temperature, by bringing the Curie point nearer. No such permittivity has a check against measurements.", "A finer k-mesh moved a soft mode's force constant by up to 0.1 eV/Å² in rutile, anatase and SrTiO₃, which is about 3% of a permittivity of 100, and 30% of one of 1,000. Equivalent axes can differ by as much. Four cases were repeated whole on finer meshes, which moved their gaps by under 1%.", "In the first 63 repeats in Quantum ESPRESSO, with other potentials, PBEsol's 1/ε differed by a median 3%. Soft crystals differed more: KTaO₃'s permittivity was about 330 here and 2,500 there, and BaO's 109 and 75.", "The learned potential slightly favours polar forms. Of the first 135 cells that were searched again from another seed, two ended lower, by 1 and 4 meV per formula unit. "], "static_permittivity_normal_to_the_layers": {"r²SCAN+rVV10": 28.7, "PBEsol": 32.4, "LDA": 28.4}, "static_permittivity_along_a_b_c": {"r²SCAN+rVV10": [28.7, 28.7, 99.8], "PBEsol": [32.4, 32.4, 179], "LDA": [28.4, 28.4, 113]}, "mean_static_permittivity": {"r²SCAN+rVV10": 52.4, "PBEsol": 81.3, "LDA": 56.5}, "principal_static_permittivities": {"r²SCAN+rVV10": [22.4, 35.0, 99.8], "PBEsol": [26.7, 38.1, 179], "LDA": [23.1, 33.8, 113]}, "optical_permittivity_along_a_b_c": {"PBEsol on the r²SCAN+rVV10 structure": [5.53, 5.53, 6.76], "PBEsol": [5.53, 5.53, 6.78], "LDA": [5.48, 5.48, 6.74]}, "normal to the layers": {"static_permittivity's_numerical_range": {"r²SCAN+rVV10": [28.4, 28.9], "PBEsol": [32.0, 32.7], "LDA": [28.2, 28.7]}, "permittivity_between_fields_of_±1_MV_per_cm": {"r²SCAN+rVV10": 28.4, "PBEsol": 32.4, "LDA": 28.4}, "polarisation_gained_in_each_field_uC_per_cm2": {"r²SCAN+rVV10": [2.43, 2.43], "PBEsol": [2.78, 2.78], "LDA": [2.43, 2.43]}, "energy_stored_in_each_field_J_per_cm3": {"r²SCAN+rVV10": [1.21, 1.21], "PBEsol": [1.39, 1.39], "LDA": [1.21, 1.21]}}, "soft_mode_along_a_b_c_per_cm": {"r²SCAN+rVV10": [249, 249, 125], "PBEsol": [234, 234, 96], "LDA": [248, 248, 122]}, "its_share_of_the_ions'_permittivity": {"r²SCAN+rVV10": [0.55, 0.55, 0.75], "PBEsol": [0.53, 0.53, 0.86], "LDA": [0.52, 0.52, 0.77]}, "the_cell's_lowest_and_highest_optical_vibration_per_cm": {"PBEsol": [96, 798]}, "gap_eV": {"r²SCAN+rVV10": 1.7, "PBEsol": 1.24, "LDA": 1.24, "HSE06": 2.93, "dielectric-dependent hybrid": 2.87}, "dielectric-dependent_hybrid's_share_of_exact_exchange": 0.168, "space_group": {"r²SCAN+rVV10": "Cmmm", "PBEsol": "Cmmm", "LDA": "Cmmm"}, "a_b_c_A": {"r²SCAN+rVV10": [4.517, 4.517, 2.895], "PBEsol": [4.536, 4.536, 2.89], "LDA": [4.495, 4.495, 2.871]}, "angles_deg": {"r²SCAN+rVV10": [90.0, 90.0, 89.7], "PBEsol": [90.0, 90.0, 89.8], "LDA": [90.0, 90.0, 89.8]}, "volume_per_formula_unit_A3": {"r²SCAN+rVV10": 29.53, "PBEsol": 29.73, "LDA": 29.0}, "mean_polar_shift_of_Ti_along_a_b_c_A": {"r²SCAN+rVV10": [0.0, 0.0, 0.0], "PBEsol": [0.0, 0.0, 0.0], "LDA": [0.0, 0.0, 0.0]}, "what_explains_them_in_r²SCAN+rVV10": {"by_element": {"Ti": {"mean_bond_A": 1.944, "shortest_bond_A": 1.929, "coordination": 6.0, "largest_shift_A": 0.0, "mean_PBEsol_born_charge_along_a_b_c_e": [4.86, 4.86, 7.57]}, "Ge": {"mean_bond_A": 1.899, "shortest_bond_A": 1.894, "coordination": 6.0, "largest_shift_A": 0.0, "mean_PBEsol_born_charge_along_a_b_c_e": [5.14, 5.14, 4.45]}, "O": {"largest_shift_A": 0.03, "mean_PBEsol_born_charge_along_a_b_c_e": [-2.5, -2.5, -3.0]}}, "framework's_bonds": {"ideal": 24, "lost": 0, "new": 0}, "valence_edge": {"over_the_mean_potential_at_the_oxygen_cores_eV": 123.01, "elements'_shares": {"O": 0.99}}, "conduction_edge": {"over_the_mean_potential_at_the_oxygen_cores_eV": 124.71, "elements'_shares": {"Ti": 0.72, "Ge": 0.17, "O": 0.11}}}, "changes": {"from": "rutile TiO₂, stress-free", "1000 over the mean static permittivity": {"r²SCAN+rVV10": 16.0, "PBEsol": 10.2, "LDA": 13.6, "methods_agree_on_the_sign": "yes"}, "the gap, in eV": {"r²SCAN+rVV10": -0.51, "PBEsol": -0.63, "LDA": -0.6, "HSE06": -0.47, "dielectric-dependent hybrid": -0.13, "methods_agree_on_the_sign": "yes"}}, "r²SCAN+rVV10_structure": {"cell_A": [[4.517, 0.013, 0.0], [0.013, 4.517, 0.0], [0.0, 0.0, 5.789]], "fractional_positions": {"Ti": "0.0000 0.0000 0.0000; 0.0000 0.0000 0.5000", "Ge": "0.5000 0.5000 0.2500; 0.5000 0.5000 0.7500", "O": "0.3093 0.3093 0.0000; 0.6907 0.6907 0.0000; 0.2001 0.7999 0.2500; 0.7999 0.2001 0.2500; 0.3093 0.3093 0.5000; 0.6907 0.6907 0.5000; 0.2001 0.7999 0.7500; 0.7999 0.2001 0.7500"}}, "run_times": ["a search with the learned potential PET-MAD, 3 runs (12 to 24 atoms): 43 to 63 s each on 16 vCPUs (AMD EPYC).", "PBEsol relaxation in VASP, 8 runs (12 to 24 atoms): 45 to 577 s each on 16 vCPUs (AMD EPYC, Intel Xeon).", "PBEsol forces on displaced atoms in VASP, 10 runs (12 to 24 atoms): 254 to 931 s each on 16 vCPUs (AMD EPYC, Intel Xeon).", "r²SCAN+rVV10 relaxation in VASP, 5 runs (12 to 24 atoms): 493 to 1,492 s each on 16 vCPUs (AMD EPYC, Intel Xeon).", "PBEsol permittivity and Born charges by perturbation theory in VASP, 4 runs (12 to 24 atoms): 195 to 1,226 s each on 16 vCPUs (AMD EPYC, Intel Xeon).", "r²SCAN+rVV10 forces on displaced atoms in VASP, 5 runs (12 to 24 atoms): 602 to 924 s each on 16 vCPUs (AMD EPYC, Intel Xeon).", "r²SCAN+rVV10 forces on a crystal that slides across the grid in VASP, 3 runs (12 to 24 atoms): 138 to 209 s each on 16 vCPUs (Intel Xeon).", "r²SCAN+rVV10 relaxation under constant forces in VASP (12 atoms): 467 s on 16 vCPUs (AMD EPYC).", "r²SCAN+rVV10 levels on a fine mesh in VASP (12 atoms): 195 s on 16 vCPUs (AMD EPYC).", "PBEsol relaxation under constant forces in VASP (12 atoms): 82 s on 16 vCPUs (AMD EPYC).", "PBEsol levels on a fine mesh in VASP, 4 runs (12 to 24 atoms): 110 to 295 s each on 16 vCPUs (AMD EPYC, Intel Xeon).", "LDA relaxation in VASP, 3 runs (12 to 24 atoms): 113 to 877 s each on 16 vCPUs (AMD EPYC).", "LDA forces on displaced atoms in VASP, 3 runs (12 to 24 atoms): 183 to 407 s each on 16 vCPUs (AMD EPYC, Intel Xeon).", "LDA permittivity and Born charges by perturbation theory in VASP (12 atoms): 217 s on 16 vCPUs (AMD EPYC).", "LDA relaxation under constant forces in VASP (12 atoms): 78 s on 16 vCPUs (AMD EPYC).", "LDA levels on a fine mesh in VASP (12 atoms): 61 s on 16 vCPUs (Intel Xeon).", "HSE06 single point in VASP, 3 runs (12 to 24 atoms): 218 to 667 s each on 32 vCPUs (AMD EPYC, Intel Xeon).", "dielectric-dependent hybrid single point in VASP (12 atoms): 359 s on 32 vCPUs (AMD EPYC)."]}